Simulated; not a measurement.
{"guest": "Nb", "face": "Ti₅Si₃(0001)", "about": "Nb in place of Si, from the face inwards. That bears on whether it gathers at the face of a growing film of Ti5Si3, or is buried in it. The face was cut from the crystal with a = 7.44, c = 5.10 Å, with Si and Ti outermost. In r²SCAN+rVV10 a thinner clean slab has a lower magnetic state, which isn't used.", "method": "Plane-wave PAW DFT in VASP 6.6.1, with its usual datasets at 450 eV. rev-vdW-DF2 made the structures, from the proposals of the learned potential PET-MAD. RPBE, BEEF-vdW and r²SCAN+rVV10 are single points on those, with all lengths scaled to each one's own lattice. The face is an ideal one, in a small cell with no other defect, and energies are electronic unless they say otherwise. The slab is Ti28Si18, 12.8 Å thick with its lowest 16 atoms held, in a cell of 0.48 nm² by 26.3 Å. Its k-mesh is 3×3 for structures and 5×5 for energies, which are extrapolated from a Gaussian smearing of 0.2 eV, and have a dipole correction. The slab's runs have no spin, and each state was tested for a magnet from one start in rev-vdW-DF2. Against rev-vdW-DF2's, lengths are +1.1% in RPBE, +0.2% in BEEF-vdW, +0.0% in r²SCAN+rVV10. The guest is counted from solid Nb, and the atom that it replaces from solid Si, which needn't be in equilibrium with this compound.", "search": "One Si atom was replaced in each of 3 of its planes. At each site, PET-MAD relaxed 32 starts up to 1.5 Å off the site, and DFT the lowest one or two that stayed within 2.4 Å of it and left the other atoms on theirs. Any structure in which whole planes of the film had slid was set aside, even if lower, since these values are for the unfaulted film. The guest may be lower between the atoms, on top of the face, or where a neighbour has filled the site, none of which is sought here, and nor is any barrier.", "known_errors": ["Our check against measurements, mostly quoted ones, had only lone atoms in pure metals, with no halogen and only two on a lattice site. It added the interstitials' zero-point energies. For the deepest H's energy against the enthalpy of solution in the bulk, in 14 cases (H), rev-vdW-DF2 was off by a mean 0.11 eV (24% of their mean size), and by 21% in the changes between them, which met our mark. The first figure is 42% in RPBE, 52% in BEEF-vdW and 23% in r²SCAN+rVV10. For the face's state against the deepest, beside the enthalpy of segregation, in 15 cases (C, S, Si and H), rev-vdW-DF2 was off by a mean 0.29 eV (23% of their mean size), and by 56% in the changes between them, which missed our mark. The first figure is 25% in RPBE, 25% in BEEF-vdW and 30% in r²SCAN+rVV10. Those on a lattice site were off by 0.70 eV (50%) and 0.75 eV (79%), against measurements that we had marked beforehand as weak.", "In random samples, the differences between a case's states and tops moved by a mean 0.01 eV (1% of their mean size) and at most 0.10 eV, in 174 cases, with two more k-points each way in rev-vdW-DF2. Lone atoms' formation energies then moved by a mean 0.01 eV (1% of their mean size) and at most 0.14 eV, in 171 cases. The Bader charges' grid wasn't tested.", "Our DFT code, a second code with its own datasets, differed on the energies between states and tops by a mean 0.02 eV (1% of their mean size) and at most 0.14 eV, in 122 cases, and in r²SCAN+rVV10 by a mean 0.02 eV (1% of their mean size) and at most 0.15 eV, in 122 cases. It didn't repeat the formation energies.", "On lattice sites, a larger slab moved those differences in rev-vdW-DF2 by a mean 0.11 eV (13% of their mean size) and at most 0.53 eV, in 18 cases, and the formation energies by a mean 0.09 eV (5% of their mean size) and at most 0.59 eV, in 20 cases.", "Between the atoms, a larger slab moved those differences in rev-vdW-DF2 by a mean 0.08 eV (4% of their mean size) and at most 0.37 eV, in 9 cases, and the formation energies by a mean 0.05 eV (4% of their mean size) and at most 0.20 eV, in 9 cases.", "With three times the starts, on the same potential, 1 of 119 states and 1 of 15 tops were new or over 0.05 eV lower."], "sites": [{"site_under_the_outermost_atoms_Å": 0.0, "the_guest_lies": "in the site", "formation_energy_eV": {"rev-vdW-DF2": 2.69, "RPBE": 2.73, "BEEF-vdW": 2.73, "r²SCAN+rVV10": 2.97, "range": "0.28 eV, 10% of their mean size", "signs": "agree"}, "energy_over_that_at_5.1_Å_eV": {"rev-vdW-DF2": -0.62, "RPBE": -0.55, "BEEF-vdW": -0.64, "r²SCAN+rVV10": -0.6, "range": "0.09 eV, 15% of their mean size", "signs": "agree"}, "in_rev-vdW-DF2": {"move_off_the_site_Å": 0.11, "height_over_the_clean_face's_outermost_atoms_Å": 0.09, "nearest_neighbours_Å": {"Ti": [2.54, 2.54, 2.58, 2.58, 2.87, 2.88], "Si": [2.99]}, "bader_charge_e": -0.81, "largest_move_of_a_film_atom_Å": 0.23, "it_and_its_neighbours_Å": "Nb 0.00 0.00 0.09; Ti -2.35 0.94 -0.17; Ti 0.36 2.50 -0.17; Ti 2.24 0.36 -1.15; Ti -1.43 -1.76 -1.15; Ti -0.54 0.93 -2.57; Ti 1.43 -2.48 -0.21; Si 0.77 -1.33 -2.47"}}, {"site_under_the_outermost_atoms_Å": 2.6, "the_guest_lies": "in the site", "formation_energy_eV": {"rev-vdW-DF2": 2.99, "RPBE": 2.97, "BEEF-vdW": 3.04, "r²SCAN+rVV10": 3.24, "range": "0.27 eV, 9% of their mean size", "signs": "agree"}, "energy_over_that_at_5.1_Å_eV": {"rev-vdW-DF2": -0.32, "RPBE": -0.31, "BEEF-vdW": -0.33, "r²SCAN+rVV10": -0.33, "range": "0.02 eV, 6% of their mean size", "signs": "agree"}, "in_rev-vdW-DF2": {"move_off_the_site_Å": 0.22, "height_over_the_clean_face's_outermost_atoms_Å": -2.52, "nearest_neighbours_Å": {"Ti": [2.61, 2.61, 2.68, 2.7, 2.7, 2.72, 2.72, 2.72, 2.97], "Si": [2.76, 2.84]}, "bader_charge_e": -0.93, "largest_move_of_a_film_atom_Å": 0.23, "it_and_its_neighbours_Å": "Nb 0.00 0.00 -2.52; Ti 0.56 -2.17 -3.84; Ti 0.56 2.18 -3.84; Ti 2.68 0.00 -2.56; Ti 0.56 -2.22 -1.09; Ti 0.56 2.22 -1.09; Ti -1.30 0.00 -0.13; Ti -2.23 -1.57 -2.57; Ti -2.23 1.57 -2.57; Si 1.38 0.00 -0.12; Si 1.35 0.00 -5.03; Ti -1.34 0.00 -5.17"}}, {"site_under_the_outermost_atoms_Å": 5.1, "the_guest_lies": "in the site", "formation_energy_eV": {"rev-vdW-DF2": 3.31, "RPBE": 3.28, "BEEF-vdW": 3.37, "r²SCAN+rVV10": 3.57, "range": "0.29 eV, 9% of their mean size", "signs": "agree"}, "in_rev-vdW-DF2": {"move_off_the_site_Å": 0.2, "height_over_the_clean_face's_outermost_atoms_Å": -5.08, "nearest_neighbours_Å": {"Ti": [2.61, 2.61, 2.63, 2.63, 2.68, 2.7, 2.7, 2.92, 2.94], "Si": [2.8, 2.85]}, "bader_charge_e": -0.95, "largest_move_of_a_film_atom_Å": 0.2, "it_and_its_neighbours_Å": "Nb 0.00 0.00 -5.08; Ti 2.20 0.57 -3.79; Ti -1.59 -1.62 -3.79; Ti -1.59 -1.62 -6.40; Ti 2.20 0.57 -6.40; Ti 1.34 -2.32 -5.08; Ti -2.45 1.12 -5.09; Ti 0.26 2.69 -5.09; Si 0.68 -1.17 -2.63; Si 0.69 -1.19 -7.57; Ti -0.66 1.15 -2.48; Ti -0.65 1.13 -7.72"}}], "run_times": ["rev-vdW-DF2 single points on a crystal at several volumes in VASP, 3 runs (1 to 16 atoms): 382 to 1,258 s each on 16 vCPUs (AMD EPYC, Intel Xeon).", "RPBE single points on a crystal at several volumes in VASP, 3 runs (1 to 16 atoms): 23 to 595 s each on 16 vCPUs (AMD EPYC, Intel Xeon).", "BEEF-vdW single points on a crystal at several volumes in VASP, 3 runs (1 to 16 atoms): 380 to 1,285 s each on 16 vCPUs (AMD EPYC, Intel Xeon).", "r²SCAN+rVV10 single points on a crystal at several volumes in VASP, 3 runs (1 to 16 atoms): 96 to 1,272 s each on 16 vCPUs (AMD EPYC, Intel Xeon).", "a search with the learned potential PET-MAD, 4 runs (46 atoms): 36 to 63 s each on 16 vCPUs (AMD EPYC).", "rev-vdW-DF2 relaxation of a slab in VASP, with the learned potential PET-MAD choosing the steps, 5 runs (46 atoms): 838 to 1,173 s each on 16 vCPUs (AMD EPYC).", "rev-vdW-DF2 single point on a slab in VASP, with Bader's charges by critic2, 4 runs (46 atoms): 841 to 1,152 s each on 16 vCPUs (AMD EPYC, Intel Xeon).", "RPBE, BEEF-vdW and r²SCAN+rVV10 single points on a slab in VASP, 4 runs (46 atoms): 3,672 to 7,150 s each on 16 vCPUs (AMD EPYC, Intel Xeon).", "rev-vdW-DF2 test for spin in VASP, 4 runs (46 atoms): 3,398 to 8,930 s each on 16 vCPUs (AMD EPYC, Intel Xeon)."]}